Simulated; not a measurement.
{"series": "The ions of MoHₙF2, in the gas", "what_changes": "the number of H ligands, n", "about": "These values are gathered from the members' own records, and the series may have further members that aren't given here. A pair of members is compared in the methods that have both. The methods disagree on it if two put it in opposite orders, each by more than any stated margin, and it's otherwise too close to tell if one is within that margin. Signs are counted likewise. A percentage is null where the mean size is within the margin. Agreement between methods doesn't show that they're right.", "quantities": [{"quantity": "the vertical ionisation energy, in eV", "methods_and_checks": ["Single points in PySCF, in a triple-zeta basis with diffuse functions (quadruple zeta for CCSD(T)), on ωB97X-D3(BJ) structures, with a shared spin–orbit shift and, unless the value is vertical, zero-point energy. A member may never have been made. The check that follows covers only the members that are marked as within it. On 24 measured vertical ionisation energies of transition metals' compounds (d⁰ and d¹⁰ halides and oxides, metallocenes and two carbonyls), ωB97M-V is off by a mean of 0.22 eV (2.3%), which passes the limit of 5% that was set beforehand, as do its trends."], "members": [{"member": "MoF2", "ωB97M-V": 8.83, "PBE0-D3(BJ)": 8.97, "r²SCAN-D4": 9.04, "B2GP-PLYP-D3(BJ)": 8.9, "CCSD(T)": 8.99}, {"member": "MoHF2", "ωB97M-V": 9.39, "PBE0-D3(BJ)": 9.42, "r²SCAN-D4": 9.2, "B2GP-PLYP-D3(BJ)": 9.34, "CCSD(T)": 9.35}, {"member": "MoH2F2", "note": "The singlet of MoH2F2 lies too close to its triplet to be sure of its spin.", "ωB97M-V": 9.52, "PBE0-D3(BJ)": 9.53, "r²SCAN-D4": 9.34, "B2GP-PLYP-D3(BJ)": 9.44, "CCSD(T)": 9.44}], "agreement": {"margin": 0.05, "all methods": {"on_each_member's_sign": {"agree": 3, "disagree": 0}, "on_each_pair's_order": {"agree": 3, "disagree": 0}}, "PBE0-D3(BJ) against ωB97M-V": {"on_each_member's_sign": {"agree": 3, "disagree": 0}, "on_each_pair's_order": {"agree": 3, "disagree": 0}, "mean_difference": 0.06, "mean_absolute_difference_as_percent_of_the_mean_size": 0.6, "mean_absolute_difference_in_changes_between_members_as_percent_of_their_mean_size": 18.8}, "r²SCAN-D4 against ωB97M-V": {"on_each_member's_sign": {"agree": 3, "disagree": 0}, "on_each_pair's_order": {"agree": 3, "disagree": 0}, "mean_difference": -0.0533, "mean_absolute_difference_as_percent_of_the_mean_size": 2.1, "mean_absolute_difference_in_changes_between_members_as_percent_of_their_mean_size": 58.0}, "B2GP-PLYP-D3(BJ) against ωB97M-V": {"on_each_member's_sign": {"agree": 3, "disagree": 0}, "on_each_pair's_order": {"agree": 3, "disagree": 0}, "mean_difference": -0.02, "mean_absolute_difference_as_percent_of_the_mean_size": 0.7, "mean_absolute_difference_in_changes_between_members_as_percent_of_their_mean_size": 21.7}, "CCSD(T) against ωB97M-V": {"on_each_member's_sign": {"agree": 3, "disagree": 0}, "on_each_pair's_order": {"agree": 3, "disagree": 0}, "mean_difference": 0.0133, "mean_absolute_difference_as_percent_of_the_mean_size": 1.0, "mean_absolute_difference_in_changes_between_members_as_percent_of_their_mean_size": 34.8}}}, {"quantity": "the adiabatic ionisation energy, in eV", "methods_and_checks": ["Single points in PySCF, in a triple-zeta basis with diffuse functions (quadruple zeta for CCSD(T)), on ωB97X-D3(BJ) structures, with a shared spin–orbit shift and, unless the value is vertical, zero-point energy. A member may never have been made. Each ion has the lowest form that any start reached. Other isomers weren't searched for, and may lie lower. The check that follows covers only the members that are marked as within it. On 23 measured adiabatic ionisation energies of transition metals' compounds (small oxides, carbonyls, Cp compounds and three monofluorides), ωB97M-V is off by a mean of 0.22 eV (2.9%), which passes the limit of 5% that was set beforehand, as do its trends."], "members": [{"member": "MoF2", "ωB97M-V": 8.67, "PBE0-D3(BJ)": 8.78, "r²SCAN-D4": 8.89, "B2GP-PLYP-D3(BJ)": 8.75, "CCSD(T)": 8.84}, {"member": "MoHF2", "ωB97M-V": 9.03, "PBE0-D3(BJ)": 9.04, "r²SCAN-D4": 8.9, "B2GP-PLYP-D3(BJ)": 8.98, "CCSD(T)": 9.0}, {"member": "MoH2F2", "note": "MoH2F2⁺ has 1 new H–H contact at a bonding distance (0.89 Å). So this value isn't comparable with an intact ion's. The singlet of MoH2F2 lies too close to its triplet to be sure of its spin.", "ωB97M-V": 8.88, "PBE0-D3(BJ)": 9.01, "r²SCAN-D4": 9.06, "B2GP-PLYP-D3(BJ)": 8.92, "CCSD(T)": 8.95}], "agreement": {"margin": 0.05, "all methods": {"on_each_member's_sign": {"agree": 3, "disagree": 0}, "on_each_pair's_order": {"agree": 1, "disagree": 1, "too_close_to_tell": 1}}, "PBE0-D3(BJ) against ωB97M-V": {"on_each_member's_sign": {"agree": 3, "disagree": 0}, "on_each_pair's_order": {"agree": 2, "disagree": 0, "too_close_to_tell": 1}, "mean_difference": 0.0833, "mean_absolute_difference_as_percent_of_the_mean_size": 0.9, "mean_absolute_difference_in_changes_between_members_as_percent_of_their_mean_size": 33.3}, "r²SCAN-D4 against ωB97M-V": {"on_each_member's_sign": {"agree": 3, "disagree": 0}, "on_each_pair's_order": {"agree": 1, "disagree": 1, "too_close_to_tell": 1}, "mean_difference": 0.09, "mean_absolute_difference_as_percent_of_the_mean_size": 2.0, "mean_absolute_difference_in_changes_between_members_as_percent_of_their_mean_size": 97.2}, "B2GP-PLYP-D3(BJ) against ωB97M-V": {"on_each_member's_sign": {"agree": 3, "disagree": 0}, "on_each_pair's_order": {"agree": 3, "disagree": 0}, "mean_difference": 0.0233, "mean_absolute_difference_as_percent_of_the_mean_size": 0.6, "mean_absolute_difference_in_changes_between_members_as_percent_of_their_mean_size": 36.1}, "CCSD(T) against ωB97M-V": {"on_each_member's_sign": {"agree": 3, "disagree": 0}, "on_each_pair's_order": {"agree": 2, "disagree": 0, "too_close_to_tell": 1}, "mean_difference": 0.07, "mean_absolute_difference_as_percent_of_the_mean_size": 1.0, "mean_absolute_difference_in_changes_between_members_as_percent_of_their_mean_size": 55.6}}}, {"quantity": "the adiabatic electron affinity, in eV", "methods_and_checks": ["Single points in PySCF, in a triple-zeta basis with diffuse functions (quadruple zeta for CCSD(T)), on ωB97X-D3(BJ) structures, with a shared spin–orbit shift and, unless the value is vertical, zero-point energy. A member may never have been made. Each ion has the lowest form that any start reached. Other isomers weren't searched for, and may lie lower. The check that follows covers only the members that are marked as within it. On 36 measured adiabatic electron affinities of transition metals' compounds (mostly oxides and carbonyls, with only two halides), ωB97M-V is off by a mean of 0.20 eV (9.8%), which passes the limit of 12% that was set beforehand, as do its trends."], "members": [{"member": "MoF2", "note": "The quartet of MoF2⁻ lies too close to its sextet to be sure of its spin.", "ωB97M-V": 1.29, "PBE0-D3(BJ)": 1.39, "r²SCAN-D4": 1.34, "B2GP-PLYP-D3(BJ)": 1.36, "CCSD(T)": 1.43}, {"member": "MoHF2", "ωB97M-V": 1.33, "PBE0-D3(BJ)": 1.33, "r²SCAN-D4": 1.3, "B2GP-PLYP-D3(BJ)": 1.33, "CCSD(T)": 1.4}, {"member": "MoH2F2", "note": "The singlet of MoH2F2 lies too close to its triplet to be sure of its spin. The doublet of MoH2F2⁻ lies too close to its quartet to be sure of its spin.", "ωB97M-V": 1.41, "PBE0-D3(BJ)": 1.35, "r²SCAN-D4": 1.29, "B2GP-PLYP-D3(BJ)": 1.36, "CCSD(T)": 1.45}], "agreement": {"margin": 0.05, "all methods": {"on_each_member's_sign": {"agree": 3, "disagree": 0}, "on_each_pair's_order": {"agree": 0, "disagree": 0, "too_close_to_tell": 3}}, "PBE0-D3(BJ) against ωB97M-V": {"on_each_member's_sign": {"agree": 3, "disagree": 0}, "on_each_pair's_order": {"agree": 0, "disagree": 0, "too_close_to_tell": 3}, "mean_difference": 0.0133, "mean_absolute_difference_as_percent_of_the_mean_size": 4.0, "mean_absolute_difference_in_changes_between_members_as_percent_of_their_mean_size": 133.3}, "r²SCAN-D4 against ωB97M-V": {"on_each_member's_sign": {"agree": 3, "disagree": 0}, "on_each_pair's_order": {"agree": 0, "disagree": 0, "too_close_to_tell": 3}, "mean_difference": -0.0333, "mean_absolute_difference_as_percent_of_the_mean_size": 5.0, "mean_absolute_difference_in_changes_between_members_as_percent_of_their_mean_size": 141.7}, "B2GP-PLYP-D3(BJ) against ωB97M-V": {"on_each_member's_sign": {"agree": 3, "disagree": 0}, "on_each_pair's_order": {"agree": 0, "disagree": 0, "too_close_to_tell": 3}, "mean_difference": 0.00667, "mean_absolute_difference_as_percent_of_the_mean_size": 3.0, "mean_absolute_difference_in_changes_between_members_as_percent_of_their_mean_size": 100.0}, "CCSD(T) against ωB97M-V": {"on_each_member's_sign": {"agree": 3, "disagree": 0}, "on_each_pair's_order": {"agree": 0, "disagree": 0, "too_close_to_tell": 3}, "mean_difference": 0.0833, "mean_absolute_difference_as_percent_of_the_mean_size": 6.2, "mean_absolute_difference_in_changes_between_members_as_percent_of_their_mean_size": 83.3}}}, {"quantity": "the peak of the total cross section for ionisation by electrons, in Å²", "methods_and_checks": ["The binary-encounter-Bethe (BEB) model, on PySCF's Hartree–Fock orbitals with its threshold moved to DFT's ionisation energy, or on G₀W₀'s levels from ωB97X-D3(BJ). Both have core potentials beyond Ne. On 1 measured peak cross section of a transition metal's compound, BEB on Hartree–Fock's levels is off by 0.30 Å² (2.0%), but that is too few to judge."], "members": [{"member": "MoF2", "BEB on Hartree–Fock's levels": 6.38, "BEB on G₀W₀'s levels": 7.78}, {"member": "MoHF2", "BEB on Hartree–Fock's levels": 6.55, "BEB on G₀W₀'s levels": 7.86}, {"member": "MoH2F2", "note": "The singlet of MoH2F2 lies too close to its triplet to be sure of its spin.", "BEB on Hartree–Fock's levels": 6.8, "BEB on G₀W₀'s levels": 8.12}], "agreement": {"BEB on G₀W₀'s levels against BEB on Hartree–Fock's levels": {"on_each_member's_sign": {"agree": 3, "disagree": 0}, "on_each_pair's_order": {"agree": 3, "disagree": 0}, "mean_difference": 1.34, "mean_absolute_difference_as_percent_of_the_mean_size": 20.4, "mean_absolute_difference_in_changes_between_members_as_percent_of_their_mean_size": 21.4}}}, {"quantity": "the mean static electronic polarisability, in Å³", "methods_and_checks": ["ωB97M-V without its VV10 term, in PySCF, with all electrons in x2c-TZVPPall and diffuse functions. The polarisability is the electronic part alone, from the dipole in small static fields. The check that follows covers only the members that are marked as within it. On 16 measured polarisabilities (of hydrides, halides, three metallocenes and OsO4), ωB97M-V is off by a mean of 0.31 Å³ (3.6%), which passes the limit of 6% that was set beforehand, as do its trends."], "members": [{"member": "MoF2", "ωB97M-V": 6.54}, {"member": "MoHF2", "ωB97M-V": 6.11}, {"member": "MoH2F2", "note": "The singlet of MoH2F2 lies too close to its triplet to be sure of its spin.", "ωB97M-V": 6.22}]}]}